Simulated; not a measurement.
{"formula": "Ca3Ga2Cl8", "space_group": "C2/m", "property": "refractive index and optical absorption", "method": {"name": "r²SCAN+rVV10 by independent particles, moved to HSE06's gap, without excitons, local fields, phonons or spin–orbit coupling", "program": "dft", "known_error": "In our tests on 54 crystals with direct gaps over 1.2 eV, it missed the refractive index measured below the gap by 3% on average, while Abbe numbers were about a quarter too high, and absorption near the edge was often only half the measured."}, "notes": ["Local fields would lower the index and the absorption most for light polarised perpendicular to its layers. In our tests on four layered semiconductors, that index less the one within the layers was 0.2 to 0.6 too high, so a large birefringence may be half the real one, and a small one many times too small or of the wrong sign.", "The onsets rest on HSE06's gap, which is too narrow in such halides, and leave out excitons, which lower a real edge and so take back part of that error. In our tests on five, that gap lay from 1.5 eV under the measured edge of absorption to 0.3 above it.", "Coordinates of k are in the reciprocal axes of the conventional cell.", "The remaining notes are on the crystal's structure and ground state.", "The gap of a halide in r²SCAN+rVV10 is typically 25 to 35% too narrow, by our tests."], "values": {"refractive_index_at_long_wavelengths": 1.77, "electronic_permittivity": 3.12, "refractive_index_at_589_nm": 1.81, "birefringence_at_long_wavelengths": 0.005, "birefringence_at_589_nm": 0.005, "abbe_number": 26, "onset_of_direct_absorption_at_1_per_μm_eV": 5.07, "onset_above_band_gap_eV": 0.09, "onset_of_direct_absorption_at_10_per_μm_eV": 5.3, "direct_absorption_at_589_nm_per_μm": 0, "efficiency_of_an_ideal_solar_cell_0.5_μm_thick_by_direct_absorption_percent": 0.0}, "structure": {"cell": {"a": 14.646, "b": 8.025, "c": 6.927, "beta": 108.92}, "sites": [["Ca", "2a", 0, 0, 0], ["Ca", "4h", 0, 0.2579, 0.5], ["Ga", "4i", 0.2828, 0, 0.8502], ["Cl", "4i", 0.1043, 0, 0.4065], ["Cl", "4i", 0.3862, 0, 0.5669], ["Cl", "8j", 0.1089, 0.2386, 0.9016]], "relaxed_in": "r²SCAN+rVV10", "starting_structure": "a calculated one from the Alexandria database"}, "ground_state": {"method": "r²SCAN+rVV10", "program": "dft", "energy_above_hull_meV_per_atom": 101, "magnetic_order": "none"}, "notes_on_the_results": {"notes": ["Every transition is moved up by 0.61 eV, which makes the least direct gap 5.04 eV, as in HSE06. The band gap in HSE06 is 4.97 eV, and without phonons nothing is absorbed between the two.", "The transition across r²SCAN+rVV10's least direct gap, at the zone-boundary point k = (1, 0, 0), is allowed: its Kane energy 2|p|²/m is 1.96 eV, as a mean over polarisations.", "Some polarisation reaches 1 per μm at 5.04 eV, and at 5.26 eV all of them do, a spread of 0.22 eV. The first polarisation lies nearly perpendicular to the bc plane and the last at 12° from c, 87° apart.", "Up to 12 eV, the mean ε₂, smoothed by 0.1 eV, has peaks of 4.8 at 5.7 eV, 5.2 at 7.8 eV and 3.3 at 9.7 eV."]}, "run_times": {"this_property": ["HSE06 single point with band energies (13 atoms, 16 k-points, bands at 7 k-points): 25 s on 16 vCPUs (Intel Xeon).", "r²SCAN+rVV10 single point with independent-particle optics (13 atoms, 48 k-points, 24-point k-mesh for the optics, 139 bands, k·p interpolation between the k-points): 1.9 min on 4 vCPUs (Intel Xeon).", "r²SCAN+rVV10 single point with independent-particle optics (13 atoms, 48 k-points, 1 k-point for the optics, 48 empty bands): 58 s on 4 vCPUs (Intel Xeon).", "Together these used 18 vCPU-minutes."]}}